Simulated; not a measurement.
{"formula": "MnTiV2O6", "space_group": "P1", "property": "dielectric response", "method": {"name": "r²SCAN+U (U = 1.7 eV on Mn, 1.4 eV on Ti and 1 eV on V) finite displacements for the vibrations and the Born charges, by forces and Berry phases, and HSE06 perturbation theory for the electronic permittivity, at 0 K, in its magnetic order", "program": "dft", "known_error": "In our tests of this method on magnetic insulators in which HSE06 gave a value, most of them with a U, the electronic permittivity was typically 5% from the measured one (12 crystals, whose mean errors reached 10%), and the static one typically 7% (15, many measured at room temperature, whose mean errors reached 21%)."}, "notes": ["Perturbation theory here doesn't take r²SCAN with spin, so the electronic permittivity is HSE06's, on the same structure.", "The indices and the reflectance, at normal incidence, hold well below the gap and above the vibrations, and the polarisability is by Clausius and Mossotti's relation. A single permittivity is a mean over directions, and the single index and the reflectance follow from the mean electronic permittivity. The principal indices are listed lowest first, and the birefringence is their spread.", "Tensors have x along a and y in the plane of a and b, and a Born tensor is that of the atom at its site's listed position, with a row for each direction of the field. An element's sites are numbered in the structure's order.", "The listed frequencies are harmonic, at Γ and transverse, with each degenerate set given once. Stability away from Γ wasn't calculated.", "The static permittivity is for a cell that keeps its shape, so it leaves out any part from a piezoelectric strain.", "The remaining notes are on the crystal's structure and ground state.", "In our tests on oxides, the gap in r²SCAN with a U missed measured ones by 0.5 eV on average, and was about as often too wide as too narrow.", "r²SCAN+U can choose the wrong magnetic order, or give one to a crystal that really has none.", "With a U, an order of the d orbitals can distort a crystal far more than it really does."], "caution": "Some of these results are doubtful; see the notes after them.", "structure": {"cell": {"a": 5.09, "b": 5.098, "c": 5.462, "alpha": 89.73, "beta": 62.58, "gamma": 60.58}, "sites": [["Mn", "1a", 0, 0, 0], ["Ti", "1a", 0.9942, 0.5055, 0.5253], ["V", "1a", 0.5825, 0.707, 0.1324], ["V", "1a", 0.5826, 0.203, 0.6313], ["O", "1a", 0.0756, 0.5893, 0.8379], ["O", "1a", 0.0921, 0.7953, 0.3506], ["O", "1a", 0.4466, 0.1263, 0.3555], ["O", "1a", 0.5, 0.9173, 0.8358], ["O", "1a", 0.7552, 0.329, 0.8288], ["O", "1a", 0.7656, 0.4395, 0.3548]], "relaxed_in": "r²SCAN+U (U = 1.7 eV on Mn, 1.4 eV on Ti and 1 eV on V)", "starting_structure": "a calculated one from the Alexandria database"}, "values": {"static_permittivity": 19.3, "electronic_permittivity": 5.44, "ionic_permittivity": 13.9, "refractive_index": 2.33, "principal_refractive_indices": [2.263, 2.355, 2.379], "birefringence": 0.116, "reflectance_below_the_gap": 0.16, "electronic_polarisability_Å3_per_formula_unit": 15.0, "static_permittivity_tensor": [[20.2, 0.6, 0.9], [0.6, 18.6, -2.2], [0.9, -2.2, 19.2]], "electronic_permittivity_tensor": [[5.55, -0.01, 0.04], [-0.01, 5.56, -0.21], [0.04, -0.21, 5.22]], "born_charges_e": [{"site": "Mn", "mean": 2.53, "tensor": [[2.63, 0.06, 0.06], [-0.1, 2.55, -0.01], [0.01, 0.01, 2.42]]}, {"site": "Ti", "mean": 5.41, "tensor": [[5.87, 0.08, -0.16], [-0.1, 5.78, -0.03], [0.21, -0.3, 4.59]]}, {"site": "V1", "mean": 3.92, "tensor": [[3.67, -0.37, -0.14], [-0.35, 3.54, -0.59], [-0.43, -0.57, 4.55]]}, {"site": "V2", "mean": 3.29, "tensor": [[3.92, 0.46, 0.45], [0.51, 3.4, -0.21], [0.29, -0.47, 2.55]]}, {"site": "O1", "mean": -2.36, "tensor": [[-2.66, 0.3, 0.07], [0.54, -1.92, -0.66], [-0.19, -0.34, -2.51]]}, {"site": "O2", "mean": -2.63, "tensor": [[-2.7, -0.38, 0.97], [-0.38, -2.81, 0.6], [1.31, 0.71, -2.37]]}, {"site": "O3", "mean": -2.55, "tensor": [[-2.75, 0.33, -0.39], [0.69, -2.73, -0.7], [-0.15, -0.87, -2.15]]}, {"site": "O4", "mean": -2.41, "tensor": [[-2.02, 0.1, 0.39], [0.13, -2.85, 0.55], [0.44, 0.46, -2.35]]}, {"site": "O5", "mean": -2.43, "tensor": [[-2.61, -0.57, -0.34], [-0.86, -2.37, 0.26], [-0.54, 0.36, -2.3]]}, {"site": "O6", "mean": -2.78, "tensor": [[-3.35, 0, -0.89], [-0.06, -2.6, 0.79], [-0.94, 1.01, -2.41]]}], "infrared_active_frequencies_cm-1": [161, 203, 207, 234, 247, 256, 273, 276, 311, 319, 333, 334, 366, 388, 397, 416, 431, 448, 461, 468, 494, 514, 516, 566, 578, 620, 658], "permittivity_that_each_adds": [0.26, 0.11, 0.67, 0.89, 0.4, 0.58, 0.96, 0.1, 1.79, 0.5, 0.32, 0.71, 0.83, 0.24, 0.3, 0.96, 1.4, 0.7, 0.64, 0.22, 0.47, 0.3, 0.4, 0.02, 0.04, 0.06, 0.01], "other_optical_frequencies_cm-1": [], "highest_polar_longitudinal_frequency_cm-1": 747}, "ground_state": {"method": "r²SCAN+U", "program": "dft", "energy_above_hull_meV_per_atom": 29, "magnetic_order": "ferrimagnetic"}, "notes_on_the_results": {"notes": ["Of the 13.9 that the ions add to the mean permittivity, 1.79 comes from the vibration at 311 cm⁻¹ (kinetic energy 50% O and 49% V) and 1.40 from that at 431 cm⁻¹ (82% O and 10% Ti). The lowest vibration that adds 0.1 or more is at 161 cm⁻¹ (70% Mn and 15% V), and adds 0.26. The polar vibrations' mean frequency, weighted by what each adds and taken over inverse squares, is 312 cm⁻¹.", "The lowest optical vibration's kinetic energy is 70% Mn and 15% V, and the highest one's 99% O.", "Where the gap without exact exchange is narrow or closed, as it is here, HSE06's electronic permittivity can be far off.", "For comparison, the crystal was relaxed again and calculated wholly in PBEsol, with a U of 3.9 eV on Mn and 2.4 eV on V. Its volume there is 0.8% smaller. Its gap on the k-mesh is then 0.88 eV. That gives a mean electronic permittivity of 7.48 and a static one of 22.3, with the lowest vibration at 155 cm⁻¹. That relaxation, and any run in PBEsol with phonons or Berry phases, count in this record's times, but not in its values.", "The remaining notes are on the crystal's structure and ground state.", "The crystal's relaxation began in space group R3 with 10 atoms in the primitive cell, and didn't keep that symmetry."]}, "run_times": {"this_property": ["r²SCAN+U finite-difference Γ-point phonons with their ground state (10 atoms, 6×6×6 k-mesh, spin-polarised): 19 min on 16 vCPUs (Intel Xeon).", "r²SCAN+U single point with Berry-phase polarisation, 61 runs (10 atoms, 448 k-points, spin-polarised): 28 to 82 s each on 16 vCPUs, summing to 55 min.", "HSE06 single point (10 atoms, 100 k-points, spin-polarised): 8.9 min on 16 vCPUs (Intel Xeon).", "HSE06 DFPT permittivity and Born charges with their ground state (10 atoms, 100 k-points, further k-points of its own for the field's response, spin-polarised): 8.1 min on 32 vCPUs (Intel Xeon).", "PBEsol+U single point, 4 runs (10 atoms, spin-polarised): from 6 s (48 k-points, light settings) to 31 s (100 k-points) on 4 vCPUs, summing to 71 s.", "PBEsol+U single point (10 atoms, 384 k-points, spin-polarised): 43 s on 16 vCPUs (AMD EPYC).", "PBEsol+U search for the lowest filling of the orbitals, 2 runs (10 atoms, 3×3×3 k-mesh, spin-polarised, light settings): 9 to 30 s each on 4 vCPUs (AMD EPYC).", "PBEsol+U relaxation, 2 runs (10 atoms, spin-polarised): 42 s (432 k-points, 2 steps) and 63 s (210 k-points, 10 steps) on 16 vCPUs (Intel Xeon).", "PBEsol+U single point with band energies, 3 runs (10 atoms, 432 k-points, spin-polarised): from 28 s (bands at 45 k-points) to 81 s (bands at 657 k-points) on 16 vCPUs (Intel Xeon), summing to 2.5 min.", "PBEsol+U DFPT Γ-point phonons, permittivity and Born charges with their ground state (10 atoms, 6×6×6 k-mesh, further k-points of its own for the field's response, spin-polarised): 4.2 min on 16 vCPUs (Intel Xeon).", "Together these used 29 vCPU-hours."]}}